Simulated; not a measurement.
{"formula": "Mg2MnTaO6", "space_group": "P1", "property": "electronic permittivity and Born charges", "method": {"name": "HSE06 perturbation theory, with the ions held, on the structure from r²SCAN+U (U = 1.7 eV on Mn), in its magnetic order", "program": "dft", "known_error": "In our tests of HSE06 on 15 magnetic insulators, beside four in which it gave no value or didn't finish, the electronic permittivity was typically 6% from the measured one, and no crystal's mean error was much over 10%, except in two compounds of Eu, whose values were 20 and 51% too high."}, "notes": ["The indices and the reflectance, at normal incidence, hold well below the gap and above the vibrations, and the polarisability is by Clausius and Mossotti's relation. A single permittivity is a mean over directions, and the single index and the reflectance follow from the mean electronic permittivity. The principal indices are listed lowest first, and the birefringence is their spread.", "Tensors have x along a and y in the plane of a and b, and a Born tensor is that of the atom at its site's listed position, with a row for each direction of the field. An element's sites are numbered in the structure's order.", "The structure's stability wasn't tested in HSE06.", "The values leave out spin–orbit coupling.", "The remaining notes are on the crystal's structure and ground state.", "In our tests on oxides, the gap in r²SCAN with a U missed measured ones by 0.5 eV on average, and was about as often too wide as too narrow.", "r²SCAN+U can choose the wrong magnetic order, or give one to a crystal that really has none."], "caution": "Some of these results are doubtful; see the notes after them.", "structure": {"cell": {"a": 5.047, "b": 5.168, "c": 5.405, "alpha": 62.71, "beta": 89.7, "gamma": 61.67}, "sites": [["Mg", "1a", 0, 0, 0], ["Mg", "1a", 0.4957, 0.9979, 0.507], ["Mn", "1a", 0.2809, 0.429, 0.8741], ["Ta", "1a", 0.7842, 0.4231, 0.3769], ["O", "1a", 0.073, 0.2521, 0.1678], ["O", "1a", 0.1808, 0.2471, 0.6768], ["O", "1a", 0.4099, 0.5234, 0.1594], ["O", "1a", 0.5608, 0.526, 0.669], ["O", "1a", 0.7065, 0.8772, 0.2028], ["O", "1a", 0.8854, 0.9477, 0.6644]], "relaxed_in": "r²SCAN+U (U = 1.7 eV on Mn)", "starting_structure": "a calculated one from the Alexandria database"}, "values": {"electronic_permittivity": 4.29, "refractive_index": 2.07, "principal_refractive_indices": [1.983, 2.113, 2.115], "birefringence": 0.132, "reflectance_below_the_gap": 0.122, "electronic_polarisability_Å3_per_formula_unit": 13.3, "electronic_permittivity_tensor": [[4.4, 0.15, -0.1], [0.15, 4.13, 0.21], [-0.1, 0.21, 4.33]], "born_charges_e": [{"site": "Mg1", "mean": 2.13, "tensor": [[2.15, -0.23, -0.04], [0.26, 2.07, -0.21], [0, 0.01, 2.18]]}, {"site": "Mg2", "mean": 2.08, "tensor": [[2.1, 0.24, 0.02], [-0.12, 2.29, 0.14], [-0.08, -0.07, 1.84]]}, {"site": "Mn", "mean": 3.72, "tensor": [[3.88, 0.85, -0.15], [-0.36, 3.39, 0.38], [-0.21, 0.37, 3.91]]}, {"site": "Ta", "mean": 6.64, "tensor": [[6.83, -0.94, -0.16], [1.0, 6.47, 0.33], [0.1, 0.28, 6.62]]}, {"site": "O1", "mean": -2.48, "tensor": [[-2.66, 0.87, 0.93], [0.78, -2.28, -0.77], [1.04, -0.99, -2.48]]}, {"site": "O2", "mean": -2.36, "tensor": [[-2.73, -0.42, -1.12], [-0.49, -1.93, -0.63], [-0.96, -0.58, -2.42]]}, {"site": "O3", "mean": -2.49, "tensor": [[-3.08, -0.43, -1.23], [-0.62, -1.87, -0.48], [-1.54, -0.43, -2.53]]}, {"site": "O4", "mean": -2.43, "tensor": [[-2.66, 0.69, 1.21], [0.52, -2.13, -0.61], [1.07, -0.51, -2.52]]}, {"site": "O5", "mean": -2.38, "tensor": [[-1.88, -0.44, 0.4], [-0.54, -3.18, 0.8], [0.5, 1.01, -2.09]]}, {"site": "O6", "mean": -2.42, "tensor": [[-1.93, -0.19, 0.14], [-0.42, -2.84, 1.06], [0.07, 0.9, -2.5]]}]}, "ground_state": {"method": "r²SCAN+U", "program": "dft", "energy_above_hull_meV_per_atom": 44, "magnetic_order": "ferromagnetic", "kind_of_order_is_decided_in_this_method": false}, "notes_on_the_results": {"notes": ["Where the gap without exact exchange is narrow or closed, as it is here, HSE06's electronic permittivity can be far off.", "The remaining notes are on the crystal's structure and ground state.", "The magnetic order is undecided, since the lowest states are too close to rank with confidence.", "The gap depends on the order: in r²SCAN+U and on the same k-points, another state, with opposed spins and no net moment, has a gap that is 0.42 eV wider."]}, "run_times": {"this_property": ["HSE06 single point (10 atoms, 80 k-points, spin-polarised): 89 s on 16 vCPUs (AMD EPYC).", "HSE06 DFPT permittivity and Born charges with their ground state (10 atoms, 80 k-points, further k-points of its own for the field's response, spin-polarised): 3.1 min on 16 vCPUs (AMD EPYC).", "Together these used 74 vCPU-minutes."]}}